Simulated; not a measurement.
{"formula": "Y5Ru4Ag", "space_group": "P4/mmm", "property": "relaxed structure and formation energy", "method": {"name": "r²SCAN", "program": "dft", "known_error": "On alloys and other crystals with few anions or none in our tests, it missed measured formation enthalpies by 0.05 eV per atom and volumes by 1.5% on average. Its competing phases and elements may have used any of our builds. Put on one zero, their energies agreed within 0.13 meV per atom in nine of ten, but about one magnetic run in fifty ended in another state."}, "notes": ["A learned potential took the relaxation's first steps, and DFT finished it. No distortion of lower symmetry was looked for, except any that an order of spins or orbitals brings, so the crystal may be unstable against one.", "The hull is built from a list of measured and predicted phases of these elements, in the same method. Most of those were relaxed by a learned potential and then loosely by DFT, which in a few left the potential's cell as it was.", "In our tests the cohesive energies of 22 transition metals missed by 0.4 eV per atom on average, and a compound carries its elements' errors in proportion.", "The states at the Fermi level are averaged over about 0.1 eV.", "A label such as Y1 counts that element's sites, in the structure's order.", "The formation energy is relative to hcp Y (ferromagnetic in r²SCAN, unlike the real metal; the moments lower that metal by about 40 meV per Y atom), hcp Ru and fcc Ag.", "Our list of phases has no other structure of this formula, so none was compared."], "values": {"formation_energy_eV_per_atom": -0.341, "energy_above_hull_meV_per_atom": 14, "cohesive_energy_eV_per_atom": 5.21, "band_gap_eV": 0.0, "states_at_fermi_level_per_eV_per_atom": 0.47, "unenhanced_sommerfeld_coefficient_mJ_per_K2_per_mol_of_atoms": 1.12, "density_g_per_cm3": 7.79, "volume_Å3_per_atom": 20.41, "magnetic_order": "none", "dimensions_of_bonding": 3, "is_polar": false, "nearest_neighbours_Å": {"Y–Ru": 2.88, "Y–Ag": 3.16}, "neighbours": {"Y1": "8 Ru at 2.95 Å and 6 Y (2 at 3.36 and 4 at 3.42 Å)", "Y2": "8 Ru (4 at 2.94 and 4 at 2.99 Å) and 6 Y (1 at 3.34, 1 at 3.36 and 4 at 3.42 Å)", "Y3": "4 Ru at 2.88 Å, 4 Ag at 3.16 Å and 5 Y (1 at 3.34 and 4 at 3.42 Å)", "Ru1": "8 Y (4 at 2.94 and 4 at 2.95 Å) and 6 Ru (1 at 3.38, 4 at 3.42 and 1 at 3.44 Å)", "Ru2": "8 Y (4 at 2.88 and 4 at 2.99 Å) and 5 Ru (4 at 3.42 and 1 at 3.44 Å)", "Ag": "8 Y at 3.16 Å and 4 Ag at 3.42 Å"}, "shortest_distances_of_other_pairs_Å": {"Ru–Ag": 3.61}, "lowest_mixture_of_other_formulas": [{"formula": "Y3Ru2Ag", "space_group": "P4/mmm", "share_of_atoms": 0.6, "formation_energy_eV_per_atom": -0.375, "structure_is_from": "Alexandria"}, {"formula": "Y3Ru2", "space_group": "I4/mmm", "share_of_atoms": 0.25, "formation_energy_eV_per_atom": -0.331, "structure_is_by_analogy": true}, {"formula": "YRu2", "space_group": "P6_3/mmc", "share_of_atoms": 0.15, "formation_energy_eV_per_atom": -0.314, "structure_is_from": "the Materials Project"}], "energy_above_that_mixture_meV_per_atom": 14}, "structure": {"cell": {"a": 3.416, "c": 17.488}, "sites": [["Y", "1a", 0, 0, 0], ["Y", "2g", 0, 0, 0.1921], ["Y", "2g", 0, 0, 0.3832], ["Ru", "2h", 0.5, 0.5, 0.0966], ["Ru", "2h", 0.5, 0.5, 0.2934], ["Ag", "1d", 0.5, 0.5, 0.5]], "relaxed_in": "r²SCAN", "before_relaxation": {"source": "a calculated one from the Alexandria database", "space_group": "P4/mmm", "cell": {"a": 3.43, "c": 17.631}, "sites": [["Y", "1a", 0, 0, 0], ["Y", "2g", 0, 0, 0.1912], ["Y", "2g", 0, 0, 0.3827], ["Ru", "2h", 0.5, 0.5, 0.0965], ["Ru", "2h", 0.5, 0.5, 0.2932], ["Ag", "1d", 0.5, 0.5, 0.5]]}}, "notes_on_the_results": {"notes": ["The relaxed crystal is itself among the listed phases, one from Alexandria.", "No lower state came from starting with parallel or opposed spins."]}, "run_times": {"relaxation_and_ground_state": ["The learned potential PET-MAD, first guess at the structure, which DFT may not use (10 atoms): 14 s on 4 vCPUs (AMD EPYC).", "r²SCAN single point, 10 runs: from 6 s (10 atoms, 162 k-points, light settings) to 22 s (20 atoms, 81 k-points, spin-polarised, light settings) on 4 vCPUs (AMD EPYC), summing to 2.1 min.", "r²SCAN single point, 3 runs (20 atoms, spin-polarised, light settings): from 13 s (100 k-points) to 17 s (98 k-points) on 16 vCPUs, summing to 44 s.", "r²SCAN relaxation, 2 runs (10 atoms): 9 s (400 k-points, 3 steps) and 13 s (256 k-points, 5 steps) on 16 vCPUs (AMD EPYC).", "r²SCAN single point with band energies (10 atoms, 256 k-points, bands at 126 k-points): 10 s on 16 vCPUs (AMD EPYC).", "Together these used 30 vCPU-minutes."]}}